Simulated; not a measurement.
{"formula": "Mg2Ir2B", "space_group": "Immm", "property": "optical response and colour of a metal", "method": {"name": "r²SCAN", "program": "dft", "known_error": "In our tests on 21 metals, its reflectance near 633 nm missed the measured one by 4 percentage points in the median, but by 19 to 28 in copper, TiN and AuAl₂, and in an earlier test by 38 in VN."}, "notes": ["The spectrum is that of independent particles, without local fields or spin–orbit coupling. The free electrons' damping isn't calculated, but taken as 0.1 eV. The transitions between bands are smeared by 0.1 eV, and their lifetimes, which would smooth peaks and dips, are left out.", "A reflectance is a flat surface's at normal incidence, and the colour is that of its mirror reflection in daylight. They and ε are means over polarisations. The film is free-standing and has that mean ε, and the sunlight is AM1.5G. The sphere is far smaller than the wavelength, and a value for a range is a mean over photon energy. The dip is the lowest clear local minimum from 390 to 750 nm, and its place is only rough.", "The lowest plasmon is taken as the first energy at which ε₁ rises through zero with an ε₂ under 2, or under 5 if that zero is sharp. The strongest peak of energy loss can lie far higher. Over 8 eV ε₁ often grazes zero, so the plasmon can be many eV wide, and another zero could have counted. Its energy hasn't been tested against measurement."], "structure": {"cell": {"a": 3.031, "b": 5.624, "c": 8.479}, "sites": [["Mg", "4i", 0, 0, 0.2843], ["Ir", "4g", 0, 0.2511, 0], ["B", "2b", 0, 0.5, 0.5]], "relaxed_in": "r²SCAN", "starting_structure": "a guess, made by putting other elements into another crystal's structure, and relaxing or resizing it with learned potentials"}, "values": {"unscreened_plasma_energy_of_free_electrons_eV": 5.21, "least_unscreened_plasma_energy_over_polarisations_eV": 4.29, "polarisation_of_plasmon_and_onset": "along a", "lowest_plasmon_eV": 18.82, "interband_onset_eV": null, "reflectance_percent": {"450 nm": 31, "550 nm": 34, "633 nm": 38, "650 nm": 39}, "permittivity_at_633_nm": {"ε1": 0.64, "ε2": 8.4}, "dip_in_reflectance": {"wavelength_nm": 440, "reflectance_percent": 30}, "interband_ε2": {"0.5 eV": 10, "0.75 eV": 16, "1 eV": 13, "1.25 eV": 11, "1.5 eV": 9.8, "2 eV": 7.9, "3 eV": 7.5, "5 eV": 8.7}, "colour_CIELAB": {"L*": 66, "a*": 2, "b*": 5, "C*": 6}, "sunlight_absorbed_by_an_opaque_piece_percent": 49, "daylight_through_a_10_nm_film_percent": 49, "width_of_hyperbolic_range_eV": 0.0, "absorption_of_a_small_sphere_in_water_um2_per_um3": {"400 to 700 nm": 18, "700 to 1350 nm": 11}, "mean_interband_ε2_from_800_to_2500_nm": 13}, "ground_state": {"method": "r²SCAN", "program": "dft", "energy_above_hull_meV_per_atom": 0, "magnetic_order": "none"}, "notes_on_the_results": {"notes": ["The free electrons' plasma energy is 5.21 eV (5.8 along a, 4.3 along b and 5.5 along c). The plasmon is given for light polarised along a, where the crystal conducts best. That polarisation's ε₁ first rises through zero at 2.44 eV, but with an ε₂ of 6.8 that is too damped to count as a plasmon. The lowest zero that is sharp, or has little loss, is the plasmon at 18.82 eV.", "Up to 8 eV, the mean ε₂ of the transitions between bands has local peaks of 16 at 0.7 eV and 11 at 3.6 eV. For light polarised along a, the ε₂ of the transitions between bands is already over 1 at 0.3 eV, the lowest energy that is looked at, so no onset is given. A clear window, in which it stays under 1 just above the plasmon, is looked for only where the plasmon lies under 5 eV.", "At 633 nm, by axis, ε is −4.5 + 9.8i along a, 3.4 + 11i along b and 3.0 + 4.7i along c. Depending on the polarisation, it reflects 54% along a, 39% along b and 23% along c, a contrast of 31 points.", "Between 0.5 and 5 eV, a small sphere of it in water absorbs with its most prominent peak at 2.29 eV, where its cross-section for each volume is 20 μm² per μm³ and ε is −1.5 + 7.4i for the polarisation that absorbs most. By 5 eV that cross-section has risen further, to 42. The sphere's plasmon needs ε₁ near −3.5 and a small ε₂.", "From 4.89 eV to 6.92 eV, ε₁ is negative for one polarisation and positive for another, and that is the widest of several such stretches. But to count as hyperbolic it has to be larger in size than ε₂ in both, and no such range is 0.05 eV wide. Within that stretch it comes nearest at 5.80 eV, where ε is −1.6 + 6.7i along a, 1.4 + 11i along b and 1.9 + 6.1i along c."]}, "run_times": {"this_property": ["r²SCAN single point with independent-particle optics (5 atoms, 864 k-points, 33 empty bands, k·p interpolation between the k-points): 21 min on 4 vCPUs (AMD EPYC)."]}}